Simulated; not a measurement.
{"formula": "Ba3CaBi2O9", "space_group": "P-3m1", "property": "refractive index and optical absorption", "method": {"name": "r²SCAN by independent particles, moved to HSE06's gap, without excitons, local fields, phonons or spin–orbit coupling", "program": "dft", "known_error": "In our tests on 54 crystals with direct gaps over 1.2 eV, it missed the refractive index measured below the gap by 3% on average, while Abbe numbers were about a quarter too high, and absorption near the edge was often only half the measured."}, "notes": ["The onsets share the error of HSE06's gap. In our tests on 150 semiconductors to which it gave 1 to 4 eV, HSE06 missed the measured gap by 0.3 eV on average, and was up to about 1 eV too narrow in ionic ones."], "caution": "Some of these results are doubtful; see the notes after them.", "structure": {"cell": {"a": 6.065, "c": 7.454}, "sites": [["Ba", "1a", 0, 0, 0], ["Ba", "2d", "1/3", "2/3", 0.3392], ["Ca", "1b", 0, 0, 0.5], ["Bi", "2d", "1/3", "2/3", 0.8301], ["O", "3e", 0.5, 0, 0], ["O", "6i", 0.1716, 0.8284, 0.6794]], "relaxed_in": "r²SCAN", "starting_structure": "a calculated one from the Alexandria database"}, "values": {"refractive_index_at_long_wavelengths": 2.16, "electronic_permittivity": 4.67, "refractive_index_at_589_nm": 2.38, "refractive_index_at_589_nm_by_polarisation": {"across c": 2.37, "along c": 2.4}, "birefringence_at_long_wavelengths": 0.022, "birefringence_at_589_nm": 0.026, "abbe_number": null, "onset_of_direct_absorption_at_1_per_μm_eV": 1.88, "onset_above_band_gap_eV": 0.51, "onset_of_direct_absorption_at_10_per_μm_eV": 2.85, "direct_absorption_at_589_nm_per_μm": 2.4, "efficiency_of_an_ideal_solar_cell_0.5_μm_thick_by_direct_absorption_percent": 17.8}, "ground_state": {"method": "r²SCAN", "program": "dft", "energy_above_hull_meV_per_atom": 7, "magnetic_order": "none"}, "notes_on_the_results": {"notes": ["Every transition is moved up by 0.75 eV, which makes the least direct gap 1.42 eV, as in HSE06. The band gap in HSE06 is 1.38 eV, and without phonons nothing is absorbed between the two.", "The transition across r²SCAN's least direct gap, at Γ, is weak: its Kane energy 2|p|²/m is 0.03 eV, as a mean over polarisations (0.04 across c and 0.00 along c). That is summed over the 2 transitions within about 0.03 eV of the lowest. The first transition at that point whose mean Kane energy is 1 eV or more lies 0.43 eV higher.", "Direct absorption that is under 1 per μm, but can still matter in a thick piece, begins at the least direct gap of 1.42 eV.", "Some polarisation reaches 1 per μm at 1.85 eV, and at 2.13 eV all of them do, a spread of 0.27 eV. By axis, it is first reached at 2.13 eV across c and 1.85 eV along c.", "Up to 8 eV, the mean ε₂, smoothed, has a peak of 2.0 at 3.8 eV.", "Light of 589 nm lies above the direct gap, so the index there is the real part of a complex one, which we haven't tested and which can change fast with the wavelength. The mean index doesn't rise from 656 nm to 486, where it is 2.37 and 2.37, so it has no Abbe number.", "Sunlight (AM1.5G) offers 33.8 mA/cm² above the band gap of 1.38 eV, of which a film 500 nm thick on a mirror, with no reflection at its front, absorbs 18.2. With only the radiative loss of a perfect absorber with that gap, a film's efficiency would be 17.8%. That is as uncertain as the absorption near the edge.", "The shift exceeds the gap that it corrects, so the strength of the absorption near the edge is uncertain. If p, d or f levels of Bi form a band edge, spin–orbit coupling mixes them, which can brighten a weak or forbidden transition, though not one that parity forbids, and can shrink the spread between polarisations.", "The remaining notes are on the crystal's structure and ground state.", "The crystal lies 7 meV per atom above another structure of this formula, one from the Materials Project in space group Immm.", "At its size, the gap in r²SCAN is typically 20 to 40% too narrow, by our tests, and can be under half the real one."]}, "run_times": {"this_property": ["HSE06 single point with band energies (15 atoms, 100 k-points, bands at 5 k-points): 46 s on 16 vCPUs (AMD EPYC).", "r²SCAN single point with independent-particle optics, 2 runs (15 atoms, 144 k-points): 21 s (1 k-point for the optics, 41 empty bands) and 18 min (70 empty bands) on 4 vCPUs (AMD EPYC).", "Together these used 86 vCPU-minutes."]}}